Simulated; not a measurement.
{"formula": "NaPaCl5", "space_group": "C2/c", "property": "magnetic ordering temperature, exchange couplings and magnons", "method": {"name": "r²SCAN+rVV10 fit to collinear orders' energies, with a classical Monte Carlo", "program": "The DFT code and UppASD 6.0.2", "known_error": "Our tests had too few crystals with such spins to give its error."}, "notes": ["These values belong to the calculated collinear order, which may well not be the real one, and another order would have others.", "The couplings are from the energies of collinear orders, with the relaxed crystal held. 13 runs were made, in cells of up to 28 atoms. The k-meshes have 12 to 30 points.", "The Curie–Weiss temperature is much rougher than an ordering temperature, and can have the wrong sign where couplings compete.", "With the same couplings, quantum spins S would have mean-field and Curie–Weiss temperatures (S + 1)/S times as large as these classical ones.", "The remaining notes are on the crystal's structure and ground state.", "Few compounds of Pa have been made, so a missing competing phase is likelier than usual.", "A partly filled 5f shell has several states in r²SCAN, and a calculation can end in one that is up to 0.1 eV per atom above the lowest, with another gap and another ranking of the magnetic orders.", "r²SCAN puts the filled 5f levels of protactinium too high and the empty ones too low, so the real gap may be much wider than r²SCAN's, as it was by 1.5 to 2 eV in our tests of three dioxides.", "With spin–orbit coupling a gap in r²SCAN+rVV10 is usually too narrow, so it needn't be nearer the real one than the gap without.", "r²SCAN+rVV10 can choose the wrong magnetic order, or give one to a crystal that really has none."], "caution": "Some of these results are doubtful; see the notes after them.", "values": {"neel_temperature_K": null}, "structure": {"cell": {"a": 11.465, "b": 8.058, "c": 10.402, "beta": 116.22}, "sites": [["Na", "4e", 0, 0.4808, 0.25], ["Pa", "4a", 0, 0, 0], ["Cl", "4e", 0, 0.1129, 0.25], ["Cl", "8f", 0.0729, 0.2998, 0.9731], ["Cl", "8f", 0.2397, 0.0935, 0.6446]], "relaxed_in": "r²SCAN+rVV10", "starting_structure": "a calculated one from the Alexandria database"}, "ground_state": {"method": "r²SCAN+rVV10", "program": "dft", "energy_above_hull_meV_per_atom": 72, "magnetic_order": "antiferromagnetic", "kind_of_order_is_decided_in_this_method": false}, "notes_on_the_results": {"notes": ["Because of the f moments of Pa, none of the figures below is given as a value.", "They are fitted to E = −Σ J e·e over pairs of unit vectors, so a positive J favours parallel spins. There are 5 couplings, out to 8.1 Å, which take in those of longer bonds. Of the couplings, 1 is too small to tell from none, and taken as none. The fit misses the energies by 0.00 meV per spin, where those energies span 0.19 meV per spin. The spins are Pa 1.0 μB, by the orders' net moments. Spin–orbit coupling is left out, and the functional describes the f moments of Pa badly, so what follows may be far from the truth.", "The chief couplings in meV, each with the first atom's number of such neighbours and how their spins lie: Pa–Pa −0.08 (2 at 5.20 Å, opposed), +0.01 (2 at 7.01 Å, parallel), 0.00 (2 at 7.01 Å, parallel), 0.00 (4 at 7.06 Å, opposed).", "All of one atom's couplings add up to: Pa +0.17 meV. In such a sum each counts as positive where it favours this order. In the model, parallel spins lie 0.15 meV per spin above this order, with the structure held.", "This order isn't quite stable in the model, but cooling it in UppASD finds nothing that is lower by a thousandth of its energy.", "In a classical Monte Carlo (UppASD) it orders at 0.10 K, against 0.65 K in mean field. In two directions or three the order has next to no stiffness against a slow twist, since its couplings are weak there, or cancel. The Monte Carlo's figure then rests on what little holds the order together, and on the shape of the sample that was simulated, so it isn't given as a value. Whether and where the real crystal orders would also depend on quantum fluctuations and on the anisotropy, which is left out. The Curie–Weiss temperature is −0.51 K for these classical spins.", "Magnons, by UppASD's linear spin-wave theory without anisotropy: their band is 0.37 meV wide, and long waves travel at 0.25 km/s in the fastest direction. The long waves' speed in the slowest direction couldn't be settled.", "The remaining notes are on the crystal's structure and ground state.", "The ground state's moments on protactinium are the spins alone, without the orbital moments that spin–orbit coupling brings. The real moments on protactinium, and their order, may be quite different, or they may vanish.", "The magnetic order is undecided, since the lowest states are too close to rank with confidence.", "The gap depends on the order: in r²SCAN+rVV10 and on the same k-points, another state, with a net moment of 1.0 μB per formula unit, has a gap that is 0.12 eV narrower."]}, "run_times": {"this_property": ["r²SCAN+rVV10 single point, 13 runs (spin-polarised): from 9 s to 53 s (both of those: 28 atoms, 12 k-points) on 16 vCPUs, summing to 4.7 min.", "UppASD, classical Heisenberg Monte Carlo temperature scan with the model's ground state and spin waves (2 spins and 10 couplings per cell, supercells of some thousands of spins): 15 s on 16 vCPUs (Intel Xeon).", "Together these used 79 vCPU-minutes."]}}